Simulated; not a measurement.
{"formula": "YAlO3", "space_group": "P6_3/mmc", "property": "the gap in a hybrid whose share of exact exchange follows the crystal's screening", "method": {"name": "a dielectric-dependent hybrid, starting from the crystal as relaxed in r²SCAN", "program": "dft", "run_in": "DD-r²SCANH with spin–orbit coupling", "in_general": "DD-r²SCANH is r²SCAN with a share 1/ε∞ of exact exchange at every range. Elements beyond Ni bring spin–orbit coupling, except beside some lanthanides. Zero-point motion, narrowing wide gaps by up to 1 eV, is omitted. Allowing for both, over 39 solids (Riemelmoser et al., 2026, Nat. Commun. 17, 8323) its mean error was 0.1 eV for gaps under 4.5 eV and 0.4 above. HSE06 rivals it only below 2 eV. The DFT code gives the permittivity and the levels, and our own scripts find the band edges among them.", "caveats": ["This hybrid has no fitted number, but its authors chose r²SCAN as its base by agreement with measured band gaps, and this crystal may have been among those compared.", "This hexagonal YAlO₃ follows an early report. A later study finds that compound to hold carbonate."]}, "notes": ["The DFT code calculated the crystal as relaxed in r²SCAN, with no atom moved, in the dielectric-dependent hybrid DD-r²SCANH, which here is r²SCAN with 28.2% exact exchange at every range."], "values": {"band_gap_by_DD-r²SCANH_in_eV": 6.79, "excess_of_the_least_direct_gap_over_the_band_gap_by_DD-r²SCANH_in_eV": 0.36, "electronic_permittivity_by_r²SCAN": 3.54}, "structure": {"cell": {"a": 3.456, "c": 11.365}, "sites": [["Y", "2a", 0, 0, 0], ["Al", "2c", "1/3", "2/3", 0.25], ["O", "2b", 0, 0, 0.25], ["O", "4f", "1/3", "2/3", 0.0916]], "relaxed_in": "r²SCAN", "starting_structure": "a calculated one from the Materials Project"}, "notes_on_the_results": {"notes": ["That share is the inverse of the electronic permittivity, which by perturbation theory in r²SCAN is 3.54, the mean of the principal values 3.43, 3.60 and 3.60.", "Band gap in DD-r²SCANH, with spin–orbit coupling: 6.79 eV, indirect, from K to Γ. The least direct gap is 7.14 eV, at Γ. Without the coupling the band gap is the same."]}, "run_times": {"this_calculation": ["r²SCAN DFPT permittivity and Born charges with their ground state (10 atoms, 98 k-points, 98-point k-mesh for the density and further k-points of its own for the field's response): 20 s on 4 vCPUs (AMD EPYC).", "r²SCAN-based global hybrid single point with band energies (10 atoms, 72 k-points, bands at 1 k-point): 14 s on 16 vCPUs (Intel Xeon).", "r²SCAN+SOC single point with band energies (10 atoms, 72 k-points, with a search for the band edges over many further k-points): 4 s on 16 vCPUs (AMD EPYC).", "r²SCAN-based global hybrid+SOC single point (10 atoms, 72 k-points): 37 s on 16 vCPUs (AMD EPYC).", "Together these used 16 vCPU-minutes."]}}